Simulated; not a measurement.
{"material": "Hf0.75Zr0.25O2 with Sc on 12.5% of the cation sites and compensating vacancies on 3.12% of the O sites, stress-free", "series": ["Fluorite oxides with 4 Sc on cation sites and 2 anion vacancies, in a cell of 32 formula units, stress-free: the host changes", "Hf0.75Zr0.25O2 with 4 X on cation sites and 2 anion vacancies, in a cell of 32 formula units, stress-free: the element X changes", "Hf0.75Zr0.25O2 with 2n Sc on cation sites and n anion vacancies, in a cell of 32 formula units, stress-free: the number n changes"], "method": "Plane-wave PAW DFT in our DFT code, with static nuclei, in a neutral periodic cell of 32 formula units, Hf21Zr7Sc4O62. Structures were searched with the learned potential PET-MAD, which also proposed the steps, and relaxed on r²SCAN+rVV10's forces at the k-point (¼, ¼, ¼). Values in r²SCAN, PBEsol and LDA are each relaxed again in that functional, on its own lattice, and HSE06's are single points on the r²SCAN+rVV10 structures. Energies, gaps and charges are taken on four k-points that include Γ, after a search for lower electronic states, which also tries spin in the main method, and in the others if the gap is narrow. A gap is between the last filled and the first empty level there, a defect's included. The smooth cutoff is centred at 570 eV, or 510 eV in HSE06. The cell's edges are free and its angles held. The polar phase's long axis is a, its polar and spacer layers alternate along b, and its polar axis is c. Space groups are those of the pure oxides. The starting state was tested for a plateau by relaxing its atoms further, towards 0.001 eV/Å, and then its cell if they moved, and any fall of over 0.5 meV per formula unit was kept. The reversed states and any minimum on a route weren't tested so. The cations are in one fixed quasi-random arrangement. Coordinations are Hoppe's effective ones, with their weighted bond lengths. The dopants' and vacancies' sites aren't searched again in the reversed state, so it can differ in energy. Uniform reversal is a climbing elastic band on which the rows of anions along c are held in step, as is the ions' net shift along a and b. The atoms are otherwise free. A barrier is its top over the starting state. That top wasn't tested for a second unstable direction, so a lower way may lie beside it. The polarisation is half the charge that a reversal moves along c, by Berry phases. Those phases, and the images' and the reversed state's energies, are at (¼, ¼, ¼). The steepest slope is the field along c at which the band's own path would run downhill throughout. Nothing is relaxed in a field, so it only estimates the intrinsic coercive field. Real films switch by nuclei and moving walls, at lower fields. The free path holds no atoms, and its barrier depends on the cell's size. It was searched with PET-MAD, on which its way between the saddles rests. The other methods have only the saddle that is highest in the main one.", "known_errors": ["The checks against measurements give mean differences, for r²SCAN+rVV10 unless another method is named. Our marks were set beforehand. A value's is in brackets, and changes between compositions or stresses have to be within 50% of their size, with 80% going the right way.", "The polarisation by the tetragonal route, against spontaneous ones inferred from Y-doped HfO2 films: 12% off on 3 values (mark 20%). This met our marks.", "That polarisation, against √3 times the remanent one of (111) HfO2 films with Ce, Y or Zr: 2.1 times as large on 5 values (mark 20%); the changes are 46% off; 2 of 2 go the right way. This missed our marks. A remanent value counts only the part of a film that is polar and switches.", "The steepest slope of a uniform reversal's energy against its polarisation, on the route where it's least, against the coercive fields along c of (111) HfO2 films with Ce, Y or Zr: 7.7 times as large on 5 values (mark 50%). This missed our marks. Films switch by nuclei and moving walls.", "Barriers have no measured values. Other dopants weren't checked, nor the effects of vacancies or strain.", "VASP's r²SCAN+rVV10 differs by 4% on 22 barriers (of 74 meV per formula unit on average).", "In undoped crystals, on 24 barriers (of 106 meV per formula unit on average), the differences from the RPA are 5% for r²SCAN+rVV10, 7% for r²SCAN, 5% for PBEsol, 9% for LDA and 12% for HSE06.", "The free path is searched twice, the second time harder, and the lower sound one is kept. ", "Our DFT code warns that the Berry phases' mesh is coarse, but 2×2×4 k-points changed 15 polarisations by 0.3% at most.", "Another quasi-random arrangement of the dopants changed 48 uniform barriers by 11% on average, and 37 meV per formula unit at most."], "starting_state": {"r²SCAN+rVV10": {"a_b_c_A": [5.209, 5.034, 5.075], "volume_per_cation_site_A3": 33.27, "by_element": {"Sc": {"coordination": 6.2, "bond_A": 2.135, "bader_charge_e": 2.12}, "Hf": {"coordination": 6.6, "bond_A": 2.125, "bader_charge_e": 2.72}, "Zr": {"coordination": 6.5, "bond_A": 2.138, "bader_charge_e": 2.69}, "O": {"coordination": 3.4, "bond_A": 2.13, "bader_charge_e": -1.36}}, "mean_anion_shifts_from_fluorite_A": {"tetragonal_along_a": 0.306, "polar_along_c": 0.221, "antipolar_along_c": 0.221}}, "gap_eV": {"r²SCAN+rVV10": 4.24, "HSE06": 5.4}}, "uniform_reversal": {"by the tetragonal structure": {"motion": "The threefold oxygens go back through their fluorite sites, and the same layers end polar.", "barrier_meV_per_formula_unit": {"r²SCAN+rVV10": 27.6, "r²SCAN": 29.7, "PBEsol": 25.8, "LDA": 22.4, "HSE06": 27.7}, "polarisation_uC_per_cm2": {"r²SCAN+rVV10": 42.3, "r²SCAN": 41.2, "PBEsol": 42.9, "LDA": 42.2}, "steepest_slope_as_a_field_there_and_back_MV_per_cm": {"r²SCAN+rVV10": [6.4, 5.8], "r²SCAN": [6.9, 6.7], "PBEsol": [6.0, 5.5], "LDA": [6.9, 4.4]}, "reversed_state's_energy_meV_per_formula_unit": {"r²SCAN+rVV10": 6.5, "r²SCAN": 6.1, "PBEsol": 5.8, "LDA": 7.9}, "r²SCAN+rVV10": {"band": "It began as a straight one by the undistorted tetragonal structure, since a band by way of the relaxed tetragonal minimum was higher.", "anions'_mean_travel_against_the_cations_A": 0.464, "effective_charge_of_an_anion_over_that_travel_e": -1.96, "images": {"charge_switched_uC_per_cm2": [0.0, 5.4, 11.7, 18.3, 25.4, 33.1, 41.7, 50.8, 60.2, 66.6, 73.3, 79.4, 84.7], "energy_meV_per_formula_unit": [0.0, 2.7, 10.0, 17.7, 19.6, 15.9, 14.5, 21.9, 27.5, 24.8, 17.9, 10.5, 6.5], "largest_force_left_eV_per_A": 0.04}}, "top": {"r²SCAN+rVV10": {"a_b_c_A": [5.164, 5.059, 5.067], "volume_per_cation_site_A3": 33.1, "by_element": {"Sc": {"coordination": 6.0, "bond_A": 2.131, "bader_charge_e": 2.12}, "Hf": {"coordination": 6.5, "bond_A": 2.128, "bader_charge_e": 2.73}, "Zr": {"coordination": 6.5, "bond_A": 2.145, "bader_charge_e": 2.69}, "O": {"coordination": 3.4, "bond_A": 2.133, "bader_charge_e": -1.36}}, "mean_anion_shifts_from_fluorite_A": {"tetragonal_along_a": 0.254, "polar_along_c": -0.101, "antipolar_along_c": -0.09}}, "gap_eV": {"r²SCAN+rVV10": 4.5, "HSE06": 5.64}}}, "with the layers changing roles": {"motion": "The spacer layers turn polar as the polar ones turn into spacers. Halfway is the Pbcn structure, or the tetragonal one where the antipolar shift vanishes.", "barrier_meV_per_formula_unit": {"r²SCAN+rVV10": 41.5, "r²SCAN": 40.5, "PBEsol": 39.4, "HSE06": 39.5}, "polarisation_uC_per_cm2": {"r²SCAN+rVV10": 41.2, "r²SCAN": 39.8, "PBEsol": 41.5, "LDA": 40.9}, "steepest_slope_as_a_field_there_and_back_MV_per_cm": {"r²SCAN+rVV10": [7.5, 5.7], "r²SCAN": [6.9, 5.5], "PBEsol": [6.9, 4.8], "LDA": [9.9, 3.9]}, "reversed_state's_energy_meV_per_formula_unit": {"r²SCAN+rVV10": 27.5, "r²SCAN": 26.1, "PBEsol": 28.3, "LDA": 33.2}, "antipolar_shift_near_halfway_A": {"r²SCAN+rVV10": 0.01, "r²SCAN": 0.01, "PBEsol": 0.01, "LDA": 0.01}, "r²SCAN+rVV10": {"anions'_mean_travel_against_the_cations_A": 0.452, "effective_charge_of_an_anion_over_that_travel_e": -1.95, "images": {"charge_switched_uC_per_cm2": [0.0, 3.9, 8.5, 13.4, 18.6, 24.3, 30.8, 49.2, 56.0, 63.9, 67.8, 73.0, 77.8, 82.4], "energy_meV_per_formula_unit": [0.0, 1.5, 5.6, 12.2, 18.1, 20.4, 19.0, 17.1, 27.2, 36.9, 41.5, 40.5, 35.8, 30.2, 27.5], "largest_force_left_eV_per_A": 0.06}}, "top": {"r²SCAN+rVV10": {"a_b_c_A": [5.187, 5.065, 5.069], "volume_per_cation_site_A3": 33.3, "by_element": {"Sc": {"coordination": 5.8, "bond_A": 2.118, "bader_charge_e": 2.12}, "Hf": {"coordination": 6.3, "bond_A": 2.119, "bader_charge_e": 2.73}, "Zr": {"coordination": 6.5, "bond_A": 2.143, "bader_charge_e": 2.69}, "O": {"coordination": 3.3, "bond_A": 2.127, "bader_charge_e": -1.36}}, "mean_anion_shifts_from_fluorite_A": {"tetragonal_along_a": 0.276, "polar_along_c": -0.121, "antipolar_along_c": 0.122}}, "gap_eV": {"r²SCAN+rVV10": 4.4, "HSE06": 5.54}}}, "across the cation planes": {"motion": "The threefold oxygens go on through a plane of cations, by the Pbcm structure. That moves charge the opposite way to the other two routes.", "barrier_meV_per_formula_unit": {"r²SCAN+rVV10": 185.9, "r²SCAN": 192.8, "PBEsol": 182.3, "LDA": 186.1, "HSE06": 209.3}, "polarisation_uC_per_cm2": {"r²SCAN+rVV10": 72.9, "r²SCAN": 73.1, "PBEsol": 72.6, "LDA": 75.8}, "steepest_slope_as_a_field_there_and_back_MV_per_cm": {"r²SCAN+rVV10": [19.0, 21.1], "r²SCAN": [19.7, 22.4], "PBEsol": [19.1, 21.1], "LDA": [19.8, 21.1]}, "reversed_state's_energy_meV_per_formula_unit": {"r²SCAN+rVV10": 14.8, "r²SCAN": 14.2, "PBEsol": 14.3, "LDA": 17.0}, "r²SCAN+rVV10": {"anions'_mean_travel_against_the_cations_A": 0.774, "effective_charge_of_an_anion_over_that_travel_e": -2.02, "images": {"charge_switched_uC_per_cm2": [0.0, 8.8, 20.9, 36.8, 55.3, 75.2, 93.3, 110.4, 125.3, 137.2, 145.9], "energy_meV_per_formula_unit": [0.0, 7.4, 42.8, 104.7, 162.1, 185.7, 167.7, 120.5, 57.3, 22.1, 14.8], "largest_force_left_eV_per_A": 0.05}}, "top": {"r²SCAN+rVV10": {"a_b_c_A": [5.248, 4.999, 5.007], "volume_per_cation_site_A3": 32.84, "by_element": {"Sc": {"coordination": 5.6, "bond_A": 2.109, "bader_charge_e": 2.11}, "Hf": {"coordination": 6.1, "bond_A": 2.105, "bader_charge_e": 2.71}, "Zr": {"coordination": 6.2, "bond_A": 2.131, "bader_charge_e": 2.67}, "O": {"coordination": 3.1, "bond_A": 2.1, "bader_charge_e": -1.35}}, "mean_anion_shifts_from_fluorite_A": {"tetragonal_along_a": 0.326, "polar_along_c": 0.615, "antipolar_along_c": 0.615}}, "gap_eV": {"r²SCAN+rVV10": 3.58, "HSE06": 4.65}}}}, "easiest_uniform_route": {"r²SCAN+rVV10": "by the tetragonal structure", "r²SCAN": "by the tetragonal structure", "PBEsol": "by the tetragonal structure", "LDA": "by the tetragonal structure", "HSE06": "by the tetragonal structure"}, "lowest_free_path_found": {"search": "PET-MAD relaxed 14 paths, towards 3 reversed states. The one that was kept, by its r²SCAN+rVV10 top, began as the route by the tetragonal structure, taken as a moving front. It has 2 high summits in PET-MAD, of which r²SCAN+rVV10 refined 1.", "barrier_meV_per_formula_unit": {"r²SCAN+rVV10": 24.0, "r²SCAN": 25.2, "PBEsol": 22.0, "LDA": 18.4, "HSE06": 24.0}, "r²SCAN+rVV10": {"barrier_eV_per_cell": 0.77, "barrier_over_the_lowest_uniform_one": 0.87, "rows_of_oxygen_at_the_top": {"under a fifth of the way": 0, "on their way": 7, "over four fifths of the way": 1}}, "top": {"r²SCAN+rVV10": {"a_b_c_A": [5.163, 5.059, 5.07], "volume_per_cation_site_A3": 33.11, "by_element": {"Sc": {"coordination": 5.9, "bond_A": 2.122, "bader_charge_e": 2.12}, "Hf": {"coordination": 6.5, "bond_A": 2.127, "bader_charge_e": 2.73}, "Zr": {"coordination": 6.6, "bond_A": 2.148, "bader_charge_e": 2.69}, "O": {"coordination": 3.4, "bond_A": 2.132, "bader_charge_e": -1.36}}, "mean_anion_shifts_from_fluorite_A": {"tetragonal_along_a": 0.254, "polar_along_c": -0.098, "antipolar_along_c": -0.086}}, "gap_eV": {"r²SCAN+rVV10": 4.35, "HSE06": 5.49}}}, "changes": {"from": "Hf0.75Zr0.25O2, stress-free", "the barrier to uniform reversal by the tetragonal structure, in meV per formula unit": {"r²SCAN+rVV10": -45.8, "r²SCAN": -42.8, "PBEsol": -43.3, "LDA": -44.9, "HSE06": -42.0, "methods_agree_on_the_sign": "yes"}, "the barrier to uniform reversal with the layers changing roles, in meV per formula unit": "Not compared, as the two cases' bands pass by different structures halfway.", "the barrier to uniform reversal across the cation planes, in meV per formula unit": {"r²SCAN+rVV10": 28.1, "r²SCAN": 21.2, "PBEsol": 21.0, "LDA": 29.0, "HSE06": 18.6, "methods_agree_on_the_sign": "yes"}, "the barrier on the lowest free path found, in meV per formula unit": {"methods_agree_on_the_sign": "yes", "note": "The two paths lead to different reversed states, by different routes, which the methods can rank differently."}, "the polarisation that reverses by the tetragonal structure, in μC/cm²": {"r²SCAN+rVV10": -11.5, "r²SCAN": -10.9, "PBEsol": -11.5, "LDA": -14.5, "methods_agree_on_the_sign": "yes"}, "the polarisation that reverses across the cation planes, in μC/cm²": {"r²SCAN+rVV10": 5.1, "r²SCAN": 4.2, "PBEsol": 5.3, "LDA": 8.7, "methods_agree_on_the_sign": "yes"}}, "r²SCAN+rVV10_structure_at_the_top_by_the_tetragonal_structure": {"cell_A": [[10.329, 0.0, 0.0], [0.0, 10.118, 0.0], [0.0, 0.0, 10.134]], "fractional_positions": {"Sc": "0.9838 0.0057 0.0293; 0.2544 0.5175 0.2877; 0.4929 0.5025 0.5150; 0.5111 0.7359 0.7484", "Hf": "0.9908 0.0112 0.5210; 0.0010 0.2515 0.7726; 0.9957 0.5020 0.5187; 0.0103 0.7503 0.2721; 0.2387 0.9992 0.7526; 0.2348 0.2229 0.0020; 0.2403 0.2537 0.5179; 0.2606 0.5056 0.7758; 0.2446 0.7408 0.5283; 0.5038 0.0160 0.0295; 0.5100 0.2486 0.2807; 0.4971 0.2560 0.7620; 0.5131 0.5144 0.0067; 0.5114 0.7399 0.2722; 0.7609 0.0069 0.2773; 0.7538 0.0028 0.7697; 0.7372 0.2522 0.0206; 0.7403 0.2487 0.5284; 0.7625 0.5132 0.7732; 0.7416 0.7626 0.0172; 0.7459 0.7471 0.5229", "Zr": "0.0108 0.2515 0.2663; 0.9930 0.5058 0.0300; 0.0099 0.7470 0.7781; 0.2567 0.0031 0.2680; 0.2414 0.7390 0.0300; 0.4938 0.0012 0.5223; 0.7571 0.5079 0.2746", "O": "0.1394 0.1121 0.1400; 0.1074 0.1212 0.3897; 0.1367 0.1225 0.6367; 0.0999 0.1113 0.8885; 0.1157 0.3605 0.1214; 0.1538 0.3739 0.3862; 0.0857 0.3622 0.6261; 0.1602 0.3505 0.8650; 0.1395 0.6154 0.1516; 0.1089 0.6266 0.4020; 0.1442 0.6158 0.6493; 0.1123 0.6090 0.8973; 0.0924 0.8598 0.1249; 0.1699 0.8647 0.3797; 0.0955 0.8718 0.6316; 0.1783 0.8478 0.8686; 0.3890 0.1606 0.1373; 0.3563 0.1364 0.3943; 0.3871 0.1258 0.6477; 0.3508 0.0825 0.8972; 0.4031 0.3917 0.3626; 0.3427 0.3740 0.6414; 0.3967 0.3729 0.9058; 0.3941 0.6117 0.1450; 0.3615 0.6487 0.3954; 0.3892 0.6201 0.6434; 0.3676 0.6373 0.8937; 0.3446 0.8958 0.1031; 0.4210 0.8992 0.3606; 0.3520 0.8755 0.6397; 0.6401 0.1175 0.1482; 0.6100 0.1150 0.4004; 0.6374 0.1209 0.6528; 0.5926 0.1481 0.9044; 0.5776 0.3667 0.1291; 0.6631 0.3573 0.3746; 0.5893 0.3612 0.6251; 0.6523 0.3877 0.8841; 0.6482 0.6219 0.1384; 0.6109 0.6137 0.3923; 0.6460 0.6188 0.6430; 0.6182 0.6367 0.8897; 0.5877 0.8610 0.1272; 0.6673 0.8567 0.3721; 0.5998 0.8650 0.6236; 0.6274 0.8938 0.8867; 0.8872 0.1438 0.1449; 0.8578 0.1376 0.3984; 0.8885 0.1364 0.6443; 0.8437 0.1381 0.8906; 0.8415 0.3935 0.1243; 0.9114 0.3944 0.3704; 0.8388 0.3934 0.6256; 0.9083 0.3911 0.8780; 0.8942 0.6410 0.1450; 0.8600 0.6377 0.3944; 0.8982 0.6376 0.6441; 0.8628 0.6363 0.8976; 0.8370 0.8955 0.1288; 0.9174 0.8961 0.3731; 0.8432 0.8934 0.6240; 0.8970 0.8841 0.8788"}}, "run_times": ["tighter r²SCAN+rVV10 relaxations of the phases in our DFT code, 14 runs (94 atoms): 54 to 112 s each on 8 vCPUs (AMD EPYC 9755).", "one route's r²SCAN+rVV10 relaxations and elastic bands in our DFT code, with starts and steps from PET-MAD, 4 runs (94 atoms): 710 to 3,756 s each on 8 vCPUs (AMD EPYC 9755, Intel Xeon 6975P-C).", "a search for paths with PET-MAD, and its r²SCAN+rVV10 saddles in our DFT code, 2 runs (94 atoms): 972 to 1,141 s each on 16 vCPUs (AMD EPYC 9755, Intel Xeon 6975P-C).", "r²SCAN+rVV10 single points in our DFT code, with a search for lower electronic states and Bader charges (94 atoms): 2,401 s on 8 vCPUs (AMD EPYC 9755).", "the phases, bands and saddle relaxed again in r²SCAN, in our DFT code, with steps from PET-MAD (94 atoms): 2,328 s on 8 vCPUs (AMD EPYC 9755).", "tighter r²SCAN relaxations of the phases in our DFT code (94 atoms): 330 s on 8 vCPUs (AMD EPYC 9755).", "r²SCAN single points in our DFT code, with a search for lower electronic states (94 atoms): 1,111 s on 8 vCPUs (AMD EPYC 9755).", "the phases, bands and saddle relaxed again in PBEsol, in our DFT code, with steps from PET-MAD (94 atoms): 1,273 s on 8 vCPUs (AMD EPYC 9755).", "tighter PBEsol relaxations of the phases in our DFT code (94 atoms): 297 s on 8 vCPUs (AMD EPYC 9755).", "PBEsol single points in our DFT code, with a search for lower electronic states (94 atoms): 243 s on 8 vCPUs (AMD EPYC 9755).", "the phases, bands and saddle relaxed again in LDA, in our DFT code, with steps from PET-MAD (94 atoms): 2,497 s on 8 vCPUs (AMD EPYC 9755).", "tighter LDA relaxations of the phases in our DFT code (94 atoms): 206 s on 8 vCPUs (AMD EPYC 9755).", "LDA single points in our DFT code, with a search for lower electronic states (94 atoms): 223 s on 8 vCPUs (AMD EPYC 9755).", "HSE06 single points in our DFT code, with a search for lower electronic states (94 atoms): 77 s on one H100.", "r²SCAN+rVV10 single points in our DFT code, with a search for lower electronic states and Berry phases (94 atoms): 2,657 s on 8 vCPUs (AMD EPYC 9755).", "r²SCAN single points in our DFT code, with a search for lower electronic states and Berry phases (94 atoms): 2,429 s on 8 vCPUs (AMD EPYC 9755).", "PBEsol single points in our DFT code, with a search for lower electronic states and Berry phases (94 atoms): 699 s on 8 vCPUs (AMD EPYC 9755).", "LDA single points in our DFT code, with a search for lower electronic states and Berry phases (94 atoms): 733 s on 8 vCPUs (AMD EPYC 9755).", "r²SCAN+rVV10 single points in our DFT code, with a search for lower electronic states, 2 runs (94 atoms): 271 to 285 s each on 8 vCPUs (AMD EPYC 9755)."]}